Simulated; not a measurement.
{"series": "A metal's adatom takes a ligand from the terrace and desorbs (the metal and its face: Ta on Ta(110); the element that it takes: F; the atoms of that element that it already has: 2; its other ligands, which are O atoms: 1)", "what_changes": "the atoms of that element on the cell's terrace", "about": "These values are gathered from the members' own records, and the series may have further members that aren't given here. A pair of members is compared in the methods that have both. The methods disagree on it if two put it in opposite orders, each by more than any stated margin, and it's otherwise too close to tell if one is within that margin. Signs are counted likewise. A percentage is null where the mean size is within the margin. Agreement between methods doesn't show that they're right.", "quantities": [{"quantity": "the barrier to the ligand's uptake, from the lowest earlier minimum, in eV", "methods_and_checks": ["Plane-wave PAW DFT on slabs in the DFT code, with no zero-point terms. A learned potential proposed the structures, r²SCAN+rVV10 converged them, and any other method is a single point on those. This sort of step hasn't been checked against measurements. In a related check of 14 measured bonds of H, O, Cl and I atoms to metals, r²SCAN+rVV10 overbound by a mean 12% (28% in the four with a halogen), where RPBE erred by 5%. RPBE has no dispersion term, so can put a state that dispersion binds, as it does a large adsorbed molecule, far too high. The methods' agreement is therefore also counted without it. Each member's path starts from just one arrangement. So a difference of several tenths of an eV, or as much as a barrier itself, may only reflect the side from which the ligand comes, or a missed path."], "members": [{"member": "1", "note": "Its own record lists a doubt. One of its adsorbed product's ligands still sits in a hollow of the terrace. The barrier counts from before a move of 5.0 Å to the path's start, whose own saddle wasn't located. Its path ends 0.28 eV above the lowest adsorbed product found. ", "r²SCAN+rVV10": 0.77, "rev-vdW-DF2": 0.73, "RPBE": 0.81}, {"member": "4", "note": "Its own record lists a doubt. It counts from a form of the surface 0.41 eV below the prepared one. Its path ends 0.37 eV above the lowest adsorbed product found.", "r²SCAN+rVV10": 0.88, "rev-vdW-DF2": 0.75, "RPBE": 0.69}, {"member": "9", "note": "Its own record lists a doubt. It counts from a form of the surface 0.43 eV below the prepared one.", "r²SCAN+rVV10": 0.78, "rev-vdW-DF2": 0.64, "RPBE": 0.61}], "agreement": {"margin": 0.03, "all methods but RPBE": {"on_each_member's_sign": {"agree": 3, "disagree": 0}, "on_each_pair's_order": {"agree": 1, "disagree": 0, "too_close_to_tell": 2}}, "all methods": {"on_each_member's_sign": {"agree": 3, "disagree": 0}, "on_each_pair's_order": {"agree": 1, "disagree": 1, "too_close_to_tell": 1}}, "rev-vdW-DF2 against r²SCAN+rVV10": {"on_each_member's_sign": {"agree": 3, "disagree": 0}, "on_each_pair's_order": {"agree": 1, "disagree": 0, "too_close_to_tell": 2}, "mean_difference": -0.103, "mean_absolute_difference_as_percent_of_the_mean_size": 12.8, "mean_absolute_difference_in_changes_between_members_as_percent_of_their_mean_size": 90.9}, "RPBE against r²SCAN+rVV10": {"on_each_member's_sign": {"agree": 3, "disagree": 0}, "on_each_pair's_order": {"agree": 1, "disagree": 1, "too_close_to_tell": 1}, "mean_difference": -0.107, "mean_absolute_difference_as_percent_of_the_mean_size": 16.5, "mean_absolute_difference_in_changes_between_members_as_percent_of_their_mean_size": 209.1}}}, {"quantity": "the reaction energy of the ligand's uptake, to the lowest adsorbed product found, in eV", "methods_and_checks": ["Plane-wave PAW DFT on slabs in the DFT code, with no zero-point terms. A learned potential proposed the structures, r²SCAN+rVV10 converged them, and any other method is a single point on those. This sort of step hasn't been checked against measurements. In a related check of 14 measured bonds of H, O, Cl and I atoms to metals, r²SCAN+rVV10 overbound by a mean 12% (28% in the four with a halogen), where RPBE erred by 5%. RPBE has no dispersion term, so can put a state that dispersion binds, as it does a large adsorbed molecule, far too high. The methods' agreement is therefore also counted without it."], "members": [{"member": "1", "note": "Its own record lists a doubt. One of its adsorbed product's ligands still sits in a hollow of the terrace.", "r²SCAN+rVV10": 0.28, "rev-vdW-DF2": 0.15, "RPBE": 0.2}, {"member": "4", "note": "Its own record lists a doubt. It counts from a form of the surface 0.41 eV below the prepared one.", "r²SCAN+rVV10": 0.47, "rev-vdW-DF2": 0.3, "RPBE": 0.31}, {"member": "9", "note": "Its own record lists a doubt. It counts from a form of the surface 0.43 eV below the prepared one.", "r²SCAN+rVV10": 0.17, "rev-vdW-DF2": 0.08, "RPBE": 0.12}], "agreement": {"margin": 0.03, "all methods but RPBE": {"on_each_member's_sign": {"agree": 3, "disagree": 0}, "on_each_pair's_order": {"agree": 3, "disagree": 0}}, "all methods": {"on_each_member's_sign": {"agree": 3, "disagree": 0}, "on_each_pair's_order": {"agree": 3, "disagree": 0}}, "rev-vdW-DF2 against r²SCAN+rVV10": {"on_each_member's_sign": {"agree": 3, "disagree": 0}, "on_each_pair's_order": {"agree": 3, "disagree": 0}, "mean_difference": -0.13, "mean_absolute_difference_as_percent_of_the_mean_size": 42.4, "mean_absolute_difference_in_changes_between_members_as_percent_of_their_mean_size": 26.7}, "RPBE against r²SCAN+rVV10": {"on_each_member's_sign": {"agree": 3, "disagree": 0}, "on_each_pair's_order": {"agree": 3, "disagree": 0}, "mean_difference": -0.0967, "mean_absolute_difference_as_percent_of_the_mean_size": 31.5, "mean_absolute_difference_in_changes_between_members_as_percent_of_their_mean_size": 36.7}}}, {"quantity": "the desorption energy of the lowest adsorbed product found, in eV", "methods_and_checks": ["Plane-wave PAW DFT on slabs in the DFT code, with no zero-point terms. A learned potential proposed the structures, r²SCAN+rVV10 converged them, and any other method is a single point on those. This sort of step hasn't been checked against measurements. In a related check of 14 measured bonds of H, O, Cl and I atoms to metals, r²SCAN+rVV10 overbound by a mean 12% (28% in the four with a halogen), where RPBE erred by 5%. RPBE has no dispersion term, so can put a state that dispersion binds, as it does a large adsorbed molecule, far too high. The methods' agreement is therefore also counted without it."], "members": [{"member": "1", "note": "Its own record lists a doubt. One of its adsorbed product's ligands still sits in a hollow of the terrace.", "r²SCAN+rVV10": 3.86, "rev-vdW-DF2": 3.21, "RPBE": 1.93}, {"member": "4", "note": "Its own record lists a doubt.", "r²SCAN+rVV10": 3.86, "rev-vdW-DF2": 3.23, "RPBE": 2.01}, {"member": "9", "note": "Its own record lists a doubt.", "r²SCAN+rVV10": 3.61, "rev-vdW-DF2": 2.97, "RPBE": 1.64}], "agreement": {"margin": 0.03, "all methods but RPBE": {"on_each_member's_sign": {"agree": 3, "disagree": 0}, "on_each_pair's_order": {"agree": 2, "disagree": 0, "too_close_to_tell": 1}}, "all methods": {"on_each_member's_sign": {"agree": 3, "disagree": 0}, "on_each_pair's_order": {"agree": 2, "disagree": 0, "too_close_to_tell": 1}}, "rev-vdW-DF2 against r²SCAN+rVV10": {"on_each_member's_sign": {"agree": 3, "disagree": 0}, "on_each_pair's_order": {"agree": 2, "disagree": 0, "too_close_to_tell": 1}, "mean_difference": -0.64, "mean_absolute_difference_as_percent_of_the_mean_size": 16.9, "mean_absolute_difference_in_changes_between_members_as_percent_of_their_mean_size": 8.0}, "RPBE against r²SCAN+rVV10": {"on_each_member's_sign": {"agree": 3, "disagree": 0}, "on_each_pair's_order": {"agree": 2, "disagree": 0, "too_close_to_tell": 1}, "mean_difference": -1.92, "mean_absolute_difference_as_percent_of_the_mean_size": 50.8, "mean_absolute_difference_in_changes_between_members_as_percent_of_their_mean_size": 48.0}}}, {"quantity": "the reaction energy, to the product in the gas, in eV", "methods_and_checks": ["Plane-wave PAW DFT on slabs in the DFT code, with no zero-point terms. A learned potential proposed the structures, r²SCAN+rVV10 converged them, and any other method is a single point on those. This sort of step hasn't been checked against measurements. In a related check of 14 measured bonds of H, O, Cl and I atoms to metals, r²SCAN+rVV10 overbound by a mean 12% (28% in the four with a halogen), where RPBE erred by 5%. RPBE has no dispersion term, so can put a state that dispersion binds, as it does a large adsorbed molecule, far too high. The methods' agreement is therefore also counted without it."], "members": [{"member": "1", "note": "Its own record lists a doubt. One of its adsorbed product's ligands still sits in a hollow of the terrace.", "r²SCAN+rVV10": 4.15, "rev-vdW-DF2": 3.36, "RPBE": 2.13}, {"member": "4", "note": "Its own record lists a doubt. It counts from a form of the surface 0.41 eV below the prepared one.", "r²SCAN+rVV10": 4.33, "rev-vdW-DF2": 3.53, "RPBE": 2.32}, {"member": "9", "note": "Its own record lists a doubt. It counts from a form of the surface 0.43 eV below the prepared one.", "r²SCAN+rVV10": 3.79, "rev-vdW-DF2": 3.04, "RPBE": 1.75}], "agreement": {"margin": 0.03, "all methods but RPBE": {"on_each_member's_sign": {"agree": 3, "disagree": 0}, "on_each_pair's_order": {"agree": 3, "disagree": 0}}, "all methods": {"on_each_member's_sign": {"agree": 3, "disagree": 0}, "on_each_pair's_order": {"agree": 3, "disagree": 0}}, "rev-vdW-DF2 against r²SCAN+rVV10": {"on_each_member's_sign": {"agree": 3, "disagree": 0}, "on_each_pair's_order": {"agree": 3, "disagree": 0}, "mean_difference": -0.78, "mean_absolute_difference_as_percent_of_the_mean_size": 19.1, "mean_absolute_difference_in_changes_between_members_as_percent_of_their_mean_size": 9.3}, "RPBE against r²SCAN+rVV10": {"on_each_member's_sign": {"agree": 3, "disagree": 0}, "on_each_pair's_order": {"agree": 3, "disagree": 0}, "mean_difference": -2.02, "mean_absolute_difference_as_percent_of_the_mean_size": 49.5, "mean_absolute_difference_in_changes_between_members_as_percent_of_their_mean_size": 5.6}}}]}